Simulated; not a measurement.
{"formula": "CsZnAs", "space_group": "P-6m2", "property": "effective masses", "method": {"name": "r²SCAN+rVV10 without spin–orbit coupling or phonons, as the bare bands' conductivity masses, averaged over each edge's carriers at 300 K", "program": "The DFT code and BoltzTraP2 26.3.1", "known_error": "In our tests against HSE06 with spin–orbit coupling, r²SCAN's mean masses were 8% off for the electrons of 12 semiconductors and 13% off for the holes of nine, which were mostly too light."}, "notes": ["A carrier's mass is the harmonic mean over directions.", "The distance to the next band is the least at one k-point, among the states within 0.1 eV of the edge.", "Spin–orbit coupling splits a degenerate valence top, and can make the holes' density-of-states mass lighter."], "caution": "The crystal's structure or ground state is in some doubt; see the notes after the results.", "structure": {"cell": {"a": 4.222, "c": 5.825}, "sites": [["Cs", "1a", 0, 0, 0], ["Zn", "1d", "1/3", "2/3", 0.5], ["As", "1f", "2/3", "1/3", 0.5]], "relaxed_in": "r²SCAN+rVV10", "starting_structure": "a calculated one, made by putting other elements into a structure from the Materials Project or the Crystallography Open Database and relaxing it with the learned potential PET-OMat"}, "values": {"electron_mass_mₑ": 0.11, "electron_masses_by_direction_mₑ": {"in the ab plane": 0.082, "along c": 0.32}, "electron_density_of_states_mass_mₑ": 0.12, "effective_density_of_conduction_states_at_300_K_per_cm3": 1e+18, "conduction_bottom_at": "Γ", "distance_to_the_next_conduction_band_eV": 0.86, "hole_mass_mₑ": 0.44, "hole_masses_by_direction_mₑ": {"in the ab plane": 0.3, "along c": 13}, "hole_density_of_states_mass_mₑ": 1.4, "effective_density_of_valence_states_at_300_K_per_cm3": 4.1e+19, "valence_top_at": "A", "distance_to_the_next_valence_band_eV": 0.0}, "ground_state": {"method": "r²SCAN+rVV10", "program": "dft", "energy_above_hull_meV_per_atom": 0, "magnetic_order": "none"}, "notes_on_the_results": {"notes": ["Two bands meet at the valence top, to within 5 meV.", "The remaining notes are on the crystal's structure and ground state.", "Only estimates put some other structures of this formula higher, so one may still be lower. They rest partly on a stored DFT result in the DFT code's r²SCAN, shifted by a fit to the scale of the DFT code's r²SCAN+rVV10, and partly on a structure that a learned potential relaxed, and DFT didn't.", "At its size, the gap in r²SCAN+rVV10 is typically 20 to 40% too narrow, by our tests, and can be under half the real one."]}, "run_times": {"this_property": ["r²SCAN+rVV10 single point with band energies, 6 runs (3 atoms, 384 k-points): from 6 s (bands at 56 k-points) to 14 s (bands at 320 k-points) on 4 vCPUs, summing to 46 s.", "BoltzTraP2, band interpolation and Boltzmann transport (3 atoms, 3 bands, 392 irreducible k-points): 34 s on 4 vCPUs (AMD EPYC).", "Together these used 5.3 vCPU-minutes."]}}